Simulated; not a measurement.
{"material": "amorphous In₀.₈Nb₀.₂O₁.₇ on 4H-SiC", "family": "amorphous insulators on GaN and silicon carbide", "design": {"channel": "4H-SiC", "host": "In", "guest": "Nb", "share": 0.2, "nitrogen": 0}, "what": "one cell of amorphous In₀.₈Nb₀.₂O₁.₇", "formula": "In32Nb8O68", "method": "Quenched from the melt with the learned potential PET-MAD, which also gave the vibrations, and relaxed with its cell in r²SCAN (our DFT code). The gap with vibrations is from one snapshot, so its difference from the gap at rest is noisy. A gap is at Γ. It passes over one filled level for every 20 anions, and up to as many empty ones that are spread over fewer than ten atoms. The optical permittivity is from r²SCAN in VASP.", "check_against_measurements": {"summary": "Barriers for holes were compared with 18 photoemission values from three groups, mostly of simple oxides on GaN. A change of insulator within one group's values was 0.63 eV off, against 1.03 eV for predicting no change, but among the metal oxides alone it was hardly better than predicting no change. Barriers for electrons failed the same check (1.6 eV off, no better than no change), and oxynitrides, the interface's own dipole and the other properties are unchecked.", "properties": {"barrier for holes": {"bar": "missed, with an error in a change of 0.63 eV, where 0.5 was allowed and predicting no change gives 1.03", "least_change_taken_as_resolved": "0.65 eV"}}, "failed": {"barrier for electrons": "an error in a change of 1.63 eV, against a bar of 0.50 and 1.60 for predicting no change"}}, "known_limit": "Against 12 measured cases on GaN and SiC, ten of this method's conduction edges were within about 0.8 eV, as often high as low. MgO's was about 3 eV too low, and that of an oxide of Al and Ti 1.5 eV too high. So a change in the barrier for electrons between insulators was no better than predicting none.", "caveats": ["By our own rule, a cell is partly crystallised if its cations' strongest Bragg peak is over half a perfect crystal's. Glassy ones have 0.15 to 0.4 of it, and some lie between.", "The hybrid's gaps of these glasses can miss those of real films by about 2 eV either way. Silica's is 9.9 eV against a measured 8.9 (Afanas'ev and Stesmans, 2000), and MgO's barriers on GaN are 2.3 eV for holes and 0.1 for electrons, against a measured 1.2 and 2.8 (Supardan and colleagues, 2019)."], "quench_ps": 13.8, "partly_crystallised": false, "density_g_cm3": 5.924, "optical_permittivity_zz": 4.064, "gap_ev": {"r2scan": 1.998, "hse06": 2.966, "dielectric_dependent_pbe0": 3.661, "dielectric_dependent_pbe0_with_vibrations": 3.398}, "cations": {"In": {"anions_around": 5.531, "median_bond_angstrom": 2.167}, "Nb": {"anions_around": 5.0, "median_bond_angstrom": 1.908}}, "largest_force_left_ev_angstrom": 0.064, "structure_from_learned_potential": {"lattice_angstrom": [[11.706, 0.0, 0.0], [0.0, 11.706, 0.0], [0.0, 0.0, 11.706]], "sites_fractional": [["O", 0.0962, 0.3112, 0.7937], ["In", 0.3482, 0.1664, 0.8699], ["O", 0.6678, 0.6916, 0.761], ["O", 0.7598, 0.8022, 0.0945], ["In", 0.2931, 0.3629, 0.3411], ["In", 0.1299, 0.2995, 0.9656], ["O", 0.5958, 0.3879, 0.142], ["O", 0.4933, 0.1949, 0.2748], ["In", 0.9325, 0.8811, 0.3929], ["O", 0.4992, 0.1825, 0.5197], ["O", 0.4312, 0.5962, 0.1383], ["Nb", 0.4512, 0.0851, 0.3726], ["In", 0.6016, 0.189, 0.7862], ["O", 0.3388, 0.5969, 0.7167], ["O", 0.2456, 0.5333, 0.3968], ["O", 0.5873, 0.0046, 0.3908], ["In", 0.5175, 0.9508, 0.9621], ["In", 0.1065, 0.1702, 0.4019], ["O", 0.1456, 0.0429, 0.2056], ["O", 0.3718, 0.3891, 0.1878], ["O", 0.0798, 0.7826, 0.4152], ["O", 0.7449, 0.5839, 0.5471], ["O", 0.1272, 0.2035, 0.5766], ["O", 0.6773, 0.3321, 0.6816], ["O", 0.5769, 0.0222, 0.113], ["In", 0.1761, 0.6407, 0.7596], ["Nb", 0.9247, 0.5343, 0.9014], ["O", 0.0731, 0.9997, 0.4202], ["O", 0.1224, 0.3311, 0.322], ["O", 0.351, 0.9876, 0.2846], ["O", 0.89, 0.8504, 0.8275], ["O", 0.8989, 0.1847, 0.8214], ["O", 0.733, 0.1888, 0.2004], ["In", 0.7897, 0.5415, 0.3603], ["In", 0.7296, 0.7663, 0.9179], ["In", 0.9795, 0.0717, 0.1658], ["O", 0.1274, 0.808, 0.7391], ["O", 0.997, 0.2397, 0.087], ["O", 0.7258, 0.092, 0.6949], ["O", 0.6333, 0.5795, 0.2872], ["In", 0.9258, 0.544, 0.5875], ["O", 0.4873, 0.0568, 0.8288], ["In", 0.824, 0.0236, 0.8433], ["Nb", 0.9002, 0.7253, 0.1564], ["O", 0.4054, 0.1685, 0.0403], ["O", 0.4046, 0.7304, 0.5138], ["O", 0.8554, 0.6497, 0.9871], ["O", 0.8442, 0.5176, 0.7652], ["In", 0.8394, 0.2379, 0.9943], ["In", 0.6971, 0.0247, 0.5267], ["O", 0.3785, 0.9821, 0.5299], ["Nb", 0.5188, 0.4859, 0.232], ["In", 0.7375, 0.7529, 0.6038], ["In", 0.7366, 0.9729, 0.1442], ["O", 0.4442, 0.2593, 0.7419], ["O", 0.3221, 0.6506, 0.9443], ["In", 0.3672, 0.5521, 0.523], ["In", 0.5722, 0.3431, 0.5138], ["O", 0.0748, 0.5742, 0.8843], ["In", 0.6642, 0.5141, 0.7096], ["O", 0.78, 0.1758, 0.4802], ["O", 0.9842, 0.0131, 0.6881], ["In", 0.0165, 0.3983, 0.1939], ["Nb", 0.4527, 0.6766, 0.8502], ["O", 0.3564, 0.9063, 0.0342], ["O", 0.856, 0.9852, 0.2709], ["O", 0.2979, 0.3812, 0.5956], ["In", 0.3904, 0.4248, 0.7532], ["In", 0.8334, 0.2418, 0.6503], ["O", 0.2978, 0.1902, 0.4107], ["O", 0.4187, 0.8074, 0.7526], ["In", 0.2883, 0.0569, 0.1079], ["O", 0.2286, 0.7485, 0.2391], ["O", 0.852, 0.3964, 0.2562], ["O", 0.1868, 0.1308, 0.9518], ["In", 0.3439, 0.7511, 0.1114], ["In", 0.3156, 0.478, 0.0469], ["Nb", 0.7999, 0.2542, 0.3281], ["In", 0.1169, 0.3738, 0.6251], ["In", 0.0941, 0.137, 0.751], ["In", 0.1064, 0.6275, 0.3392], ["O", 0.7078, 0.3751, 0.4082], ["O", 0.2639, 0.0971, 0.7283], ["O", 0.8454, 0.7297, 0.3074], ["O", 0.601, 0.8718, 0.5901], ["In", 0.567, 0.2083, 0.1083], ["O", 0.9387, 0.3637, 0.5866], ["O", 0.8587, 0.054, 0.0289], ["In", 0.1903, 0.9021, 0.3246], ["O", 0.8997, 0.4078, 0.9862], ["O", 0.9986, 0.8393, 0.1501], ["O", 0.5123, 0.4826, 0.6127], ["O", 0.668, 0.2232, 0.9506], ["In", 0.3281, 0.1886, 0.5925], ["O", 0.9194, 0.7211, 0.6338], ["O", 0.3094, 0.3722, 0.9055], ["O", 0.1474, 0.4321, 0.0775], ["O", 0.9988, 0.5918, 0.1846], ["Nb", 0.9838, 0.8531, 0.6986], ["O", 0.4619, 0.4358, 0.389], ["O", 0.9461, 0.1925, 0.3147], ["Nb", 0.4418, 0.8558, 0.5974], ["O", 0.0996, 0.549, 0.6319], ["O", 0.523, 0.532, 0.8428], ["O", 0.8278, 0.8978, 0.54], ["O", 0.5384, 0.7588, 0.9564], ["O", 0.9592, 0.547, 0.4145], ["O", 0.6851, 0.9336, 0.8981]]}, "structure_after_r2scan": {"lattice_angstrom": [[11.701, -0.185, 0.098], [-0.185, 11.956, -0.033], [0.098, -0.033, 11.035]], "sites_fractional": [["O", 0.122, 0.2961, 0.7687], ["In", 0.3402, 0.1114, 0.8423], ["O", 0.6385, 0.6828, 0.7758], ["O", 0.7496, 0.8299, 0.1168], ["In", 0.2954, 0.3638, 0.3453], ["In", 0.1424, 0.3011, 0.9508], ["O", 0.5951, 0.3944, 0.1141], ["O", 0.4909, 0.1963, 0.2562], ["In", 0.9455, 0.8743, 0.4102], ["O", 0.5034, 0.1855, 0.5107], ["O", 0.4377, 0.6035, 0.1447], ["Nb", 0.4565, 0.0844, 0.36], ["In", 0.5965, 0.1852, 0.7503], ["O", 0.3511, 0.5994, 0.7079], ["O", 0.2502, 0.5397, 0.3787], ["O", 0.5987, 0.0133, 0.354], ["In", 0.5297, 0.9423, 0.9282], ["In", 0.0997, 0.1567, 0.4016], ["O", 0.1492, 0.0651, 0.2101], ["O", 0.3742, 0.3873, 0.1785], ["O", 0.0941, 0.7814, 0.4148], ["O", 0.7566, 0.6019, 0.5637], ["O", 0.0256, 0.1921, 0.5759], ["O", 0.6769, 0.3304, 0.6666], ["O", 0.581, 0.0319, 0.0783], ["In", 0.1892, 0.5958, 0.8036], ["Nb", 0.8944, 0.5368, 0.9504], ["O", 0.0831, 0.992, 0.4316], ["O", 0.1199, 0.3337, 0.3758], ["O", 0.3558, 0.9882, 0.2674], ["O", 0.9306, 0.79, 0.9576], ["O", 0.9039, 0.1818, 0.8122], ["O", 0.7327, 0.2043, 0.1785], ["In", 0.802, 0.5567, 0.3653], ["In", 0.7093, 0.7533, 0.9533], ["In", 0.9804, 0.0617, 0.1546], ["O", 0.1526, 0.7704, 0.802], ["O", 0.0088, 0.2276, 0.066], ["O", 0.7329, 0.0922, 0.673], ["O", 0.6471, 0.579, 0.2802], ["In", 0.9374, 0.5683, 0.6137], ["O", 0.4923, 0.0381, 0.7814], ["In", 0.8181, 0.0239, 0.8312], ["Nb", 0.8996, 0.7554, 0.1566], ["O", 0.3996, 0.1791, 0.0088], ["O", 0.414, 0.7349, 0.4929], ["O", 0.7966, 0.6304, 0.0446], ["O", 0.8221, 0.5247, 0.8025], ["In", 0.8373, 0.2297, 0.9912], ["In", 0.7289, 0.0161, 0.4885], ["O", 0.3958, 0.9836, 0.5133], ["Nb", 0.5294, 0.4917, 0.2192], ["In", 0.7413, 0.7689, 0.6384], ["In", 0.7154, 0.9911, 0.1809], ["O", 0.4271, 0.2515, 0.7464], ["O", 0.3265, 0.6541, 0.9418], ["In", 0.3733, 0.5635, 0.5102], ["In", 0.5731, 0.3469, 0.5014], ["O", 0.0405, 0.5771, 0.9066], ["In", 0.6656, 0.5076, 0.7116], ["O", 0.7725, 0.1909, 0.463], ["O", 0.9879, 0.9668, 0.7828], ["In", 0.0307, 0.3529, 0.2093], ["Nb", 0.4626, 0.6667, 0.8318], ["O", 0.3569, 0.9256, 0.0044], ["O", 0.8347, 0.993, 0.3191], ["O", 0.2907, 0.372, 0.5732], ["In", 0.3856, 0.4178, 0.7442], ["In", 0.8467, 0.2437, 0.636], ["O", 0.2927, 0.1837, 0.4], ["O", 0.4387, 0.8056, 0.7436], ["In", 0.2929, 0.0661, 0.1005], ["O", 0.2366, 0.7599, 0.2161], ["O", 0.8758, 0.4077, 0.265], ["O", 0.1834, 0.125, 0.9364], ["In", 0.3647, 0.7684, 0.0916], ["In", 0.3096, 0.4966, 0.0582], ["Nb", 0.7984, 0.2699, 0.3154], ["In", 0.1005, 0.3695, 0.594], ["In", 0.0772, 0.1254, 0.7475], ["In", 0.1122, 0.6343, 0.3246], ["O", 0.704, 0.3861, 0.3857], ["O", 0.2414, 0.083, 0.6878], ["O", 0.8459, 0.738, 0.317], ["O", 0.6126, 0.8704, 0.5614], ["In", 0.5617, 0.2179, 0.0784], ["O", 0.9221, 0.3948, 0.5969], ["O", 0.8446, 0.0508, 0.0307], ["In", 0.1909, 0.9036, 0.3132], ["O", 0.884, 0.3969, 0.0096], ["O", 0.9961, 0.881, 0.1836], ["O", 0.5119, 0.4795, 0.6089], ["O", 0.6703, 0.2143, 0.9209], ["In", 0.3335, 0.194, 0.5832], ["O", 0.9153, 0.729, 0.7036], ["O", 0.267, 0.4384, 0.8849], ["O", 0.1492, 0.4208, 0.0937], ["O", 0.9964, 0.6324, 0.1658], ["Nb", 0.0064, 0.8122, 0.8124], ["O", 0.4648, 0.4419, 0.3818], ["O", 0.949, 0.1979, 0.2935], ["Nb", 0.4558, 0.8581, 0.5807], ["O", 0.1103, 0.5406, 0.6476], ["O", 0.5144, 0.5187, 0.8494], ["O", 0.8382, 0.8972, 0.5584], ["O", 0.5236, 0.7638, 0.9717], ["O", 0.9686, 0.5686, 0.4259], ["O", 0.7014, 0.8935, 0.8421]]}, "run_times": ["r²SCAN and HSE06 on the channel's crystal in our DFT code (8 atoms): 8 s on 16 vCPUs (Intel Xeon).", "melt, quench and vibrations of the glass with PET-MAD, 6 runs (108 atoms): 2,076 to 2,560 s each on 4 vCPUs (AMD EPYC).", "r²SCAN relaxation of the glass in our DFT code, 6 runs (108 atoms): 312 to 765 s each on 16 vCPUs (AMD EPYC, Intel Xeon).", "levels of the glass in our DFT code, once with HSE06 and twice with dielectric-dependent PBE0, 6 runs (108 atoms): 258 to 495 s each on 16 vCPUs (AMD EPYC).", "melt and quench of the insulator on the channel with PET-MAD, 10 runs (288 atoms): 1,340 to 3,153 s each on 16 vCPUs (AMD EPYC).", "r²SCAN relaxation of the stack in our DFT code, 10 runs (384 atoms): 210 to 680 s each on 16 vCPUs (AMD EPYC, Intel Xeon)."]}